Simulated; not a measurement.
{"formula": "Sc2Cu2In", "space_group": "P4/mbm", "property": "vacancy", "of": {"defect": "Sc vacancy", "ends_as": "Cu on Sc's site beside a vacancy of Cu", "charge": 0}, "method": {"name": "r²SCAN supercell, relaxed in a fixed cell", "program": "dft", "known_error": "In 25 pure metals the vacancy's energy was 0.3 eV from the measured one on average and up to 1.1 eV off; no alloy or metallic compound was checked, and of magnetic compounds only two oxides, whose O vacancies were 0.3 and 0.9 eV too high."}, "notes": ["It is in a supercell of 60 atoms that repeats every 10.2 Å.", "In the compound the chemical potential of Sc is at most its element's, and wherever it is lower, the vacancy costs less by as much."], "structure": {"cell": {"a": 7.209, "c": 3.444}, "sites": [["Sc", "4g", 0.1681, 0.6681, 0], ["Cu", "4h", 0.377, 0.877, 0.5], ["In", "2b", 0, 0, 0.5]], "relaxed_in": "r²SCAN", "starting_structure": "a calculated one from the Materials Project"}, "values": {"formation_energy_with_its_atom_put_in_its_element_eV": 2.71, "the_same_with_no_atom_moved_eV": 3.08, "element_as": "hcp Sc (space group P6_3/mmc, ferromagnetic in r²SCAN, unlike the real metal; the moments lower that metal by about 40 meV per Sc atom)", "change_of_net_moment_muB": 0.0}, "ground_state": {"method": "r²SCAN", "program": "dft", "energy_above_hull_meV_per_atom": 0, "magnetic_order": "none"}, "notes_on_the_results": {"notes": ["Relaxing moves the nearest atoms: 6 Cu by between 2.33 Å inwards and 0.05 Å outwards; 4 In by 0.02 Å inwards on average. One Cu atom moves into the empty site and leaves its own, so the defect is an antisite beside a vacancy of Cu. The distances that shorten by 0.4 Å or more, to under 3.6 Å, are 1 Cu–Cu from 3.44 to 2.60 Å, 1 Cu–Cu from 4.26 to 2.63 Å, 1 Cu–Cu from 4.04 to 2.67 Å, 1 Cu–Cu from 5.31 to 2.75 Å, 1 Cu–In from 4.48 to 3.01 Å, 1 Cu–Cu from 3.44 to 3.04 Å and 3 more, which may include new bonds.", "A learned potential (PET-OMat) gave DFT its first guess. It also pushed the atoms around this vacancy to look for other minima, and the lowest that it reached in that way led DFT to the form that counts. Such a search can miss a still lower one. Also relaxed: the same site from its first guess, 0.28 eV higher (its largest move is Cu's 0.09 Å). That comparison is only on the relaxation's coarser k-points."]}, "run_times": {"this_property": ["The learned potential PET-OMat, relaxations of a supercell with a vacancy (59 atoms, 1 defect position): 19 s on 16 vCPUs (Intel Xeon).", "r²SCAN relaxation in a fixed cell, 3 runs (3×3×3 k-mesh, 4 steps): from 68 s (59 atoms) to 2.0 min (60 atoms) on 16 vCPUs (AMD EPYC), summing to 5.2 min.", "r²SCAN single point, 6 runs (59 atoms): from 46 s (3×3×3 k-mesh) to 5.9 min (3×3×3 k-mesh, spin-polarised) on 16 vCPUs (AMD EPYC), summing to 23 min.", "r²SCAN single point, 2 runs (10 atoms): 10 s (162 k-points) and 24 s (768 k-points) on 4 vCPUs (AMD EPYC).", "Together these used 7.5 vCPU-hours.", "Its runs, timed or not, include those on the perfect crystal, but not any shared ones behind its element's energy."]}}